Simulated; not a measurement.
{"formula": "Yb(OH)2Cl", "space_group": "P2_1/m", "property": "Bader charges", "method": {"name": "r²SCAN+rVV10, with Bader's analysis of the density", "program": "our DFT code", "known_error": "In our tests on over 100 crystals, our DFT code's and VASP's mean charges of an element differed by 0.01 e in the median, and by about 0.3 e at most, in perchlorates, where our DFT code's match a calculation with all the electrons."}, "notes": ["A Bader charge is not an oxidation state: in a salt it's usually smaller, and in an alloy it also counts how the atoms share the space.", "Our own script averages the atoms' charges, and gives any maximum of the density on a bond between two like atoms of a non-metal or metalloid to those atoms.", "The values leave out spin–orbit coupling.", "The remaining notes are on the crystal's structure and ground state.", "r²SCAN binds trivalent Yb too weakly, by about 0.6 eV for each Yb atom beyond its usual error, and divalent YbCl₂ by 0.4, in our tests against measurement. It also puts Yb's filled 4f levels too high, which narrows the gap of a compound of divalent Yb or closes it.", "Beside the open 4f shell of trivalent Ce, Eu or Yb, the gap in r²SCAN+rVV10 usually opens at the 4f levels, and was 4 to 8 times too narrow in our tests on five oxides.", "r²SCAN+rVV10 can choose the wrong magnetic order, or give one to a crystal that really has none."], "structure": {"cell": {"a": 6.097, "b": 3.532, "c": 6.545, "beta": 105.83}, "sites": [["Yb", "2e", 0.2162, 0.25, 0.3903], ["O", "2e", 0.0492, 0.25, 0.6628], ["O", "2e", 0.6062, 0.25, 0.4104], ["H", "2e", 0.1424, 0.25, 0.8087], ["H", "2e", 0.6257, 0.25, 0.2683], ["Cl", "2e", 0.7269, 0.25, 0.925]], "relaxed_in": "r²SCAN+rVV10", "starting_structure": "a measured one from the Crystallography Open Database"}, "values": {"mean_charges_e": {"Yb": 2.21, "O": -1.32, "H": 0.59, "Cl": -0.77}, "mean_basin_volumes_Å3": {"Yb": 12.2, "O": 12.7, "H": 2.1, "Cl": 25.9}}, "ground_state": {"method": "r²SCAN+rVV10", "program": "our DFT code", "energy_above_hull_meV_per_atom": 0, "magnetic_order": "antiferromagnetic"}, "run_times": {"this_property": ["Our DFT code, r²SCAN+rVV10 single point with Bader charges (12 atoms, 280 k-points, spin-polarised): 56 s on 16 vCPUs (AMD EPYC)."]}}